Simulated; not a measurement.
{"series": "Core levels after a step on several surfaces: first ZrCp(NMe₂)₃ binds at X–H and loses NMe₂ as HNMe₂; and in this step H₂O replaces the grafted group's NMe₂ with OH, releasing HNMe₂", "what_changes": "the surface", "about": "These values are gathered from the members' own records, and the series may have further members that aren't given here. A pair of members is compared in the methods that have both. The methods disagree on it if two put it in opposite orders, each by more than any stated margin, and it's otherwise too close to tell if one is within that margin. Signs are counted likewise. A percentage is null where the mean size is within the margin. Agreement between methods doesn't show that they're right.", "quantities": [{"quantity": "Zr 3d5/2 binding energy from the clean face's vacuum level, in eV", "methods_and_checks": ["Plane-wave PAW DFT in VASP 6.6.1, as the difference of total energies with and without a core hole, corrected on a surface for the hole's periodic images. Each functional takes the same structure, which r²SCAN+rVV10 in our DFT code relaxed, mostly from a learned potential's proposal. Each element's binding energies are tied to one measured line, so the functionals' agreement on their size shows little, and it's their changes between members that test them. The runs have a frozen core, and on our test molecules r²SCAN's 2p shifts of Al, Si, P and S were on average 6 to 7% larger than all-electron PySCF's, by up to 0.6 eV, and some metals' were off by as large a share or more. A small shift whose initial- and final-state parts nearly cancel can be off by a larger one. A member with unlike atoms of an element gives the sort that its note names. Unless the quantity names an element, that atom can be of another element from one member to the next, as the one that binds comes first. Outside metals each face has its own zero, its vacuum level, so a change of binding energy between faces includes that of their potentials, and spectra wouldn't show it as it stands. Members can differ in their site and coverage, and their own records have the known errors."], "members": [{"member": "amorphous InGaZnO₄ with 6.9 OH per nm²", "note": "3d5/2 of Zr in C7H12NOZr, bonded to O, N and 5 C, and to 2 O of the surface; its sort is unchecked against measurements", "r²SCAN": 185.98, "HSE06": 185.97, "PBEsol": 185.66}, {"member": "amorphous Ta₂O₅ with 4.7 OH per nm²", "note": "3d5/2 of Zr in C7H12NOZr, bonded to O, N and 5 C, and to O of the surface; its own record has a doubt; its sort is unchecked against measurements", "r²SCAN": 185.86, "HSE06": 185.81, "PBEsol": 185.56}, {"member": "hydroxylated hexagonal La₂O₃(0001), with 10.0 OH per nm²", "note": "3d5/2 of Zr in C7H12NOZr, bonded to O, N and 5 C, and to 3 O of the surface; its own record has a doubt; its sort is unchecked against measurements. Its energy was slow to settle, as La₂O₃'s is without a hole too.", "r²SCAN": 184.7, "HSE06": 184.64, "PBEsol": 184.38}, {"member": "hydroxylated monoclinic HfO₂(-111), with 2.3 terminal OH and 2.3 bridging OH per nm²", "note": "3d5/2 of Zr in C7H12NOZr, bonded to O, N and 5 C, and to 2 O of the surface; its sort is unchecked against measurements", "r²SCAN": 186.34, "HSE06": 186.3, "PBEsol": 186.05}, {"member": "hydroxylated monoclinic ZrO₂(-111), with 4.5 bridging OH per nm²", "note": "3d5/2 of Zr in C7H12NOZr, bonded to O, N and 5 C, and to 2 O of the surface; its sort is unchecked against measurements", "r²SCAN": 185.87, "HSE06": 185.81, "PBEsol": 185.61}, {"member": "α-cristobalite SiO₂(101) with 4.9 single silanols per nm²", "note": "3d5/2 of Zr in C7H12NOZr, bonded to O, N and 5 C, and to O of the surface; its sort is unchecked against measurements", "r²SCAN": 186.86, "HSE06": 186.81, "PBEsol": 186.57}], "agreement": {"margin": 0.1, "all methods": {"on_each_member's_sign": {"agree": 6, "disagree": 0}, "on_each_pair's_order": {"agree": 12, "disagree": 0, "too_close_to_tell": 3}}, "HSE06 against r²SCAN": {"on_each_member's_sign": {"agree": 6, "disagree": 0}, "on_each_pair's_order": {"agree": 14, "disagree": 0, "too_close_to_tell": 1}, "mean_difference": -0.045, "mean_absolute_difference_as_percent_of_the_mean_size": 0.0, "mean_absolute_difference_in_changes_between_members_as_percent_of_their_mean_size": 2.5}, "PBEsol against r²SCAN": {"on_each_member's_sign": {"agree": 6, "disagree": 0}, "on_each_pair's_order": {"agree": 12, "disagree": 0, "too_close_to_tell": 3}, "mean_difference": -0.297, "mean_absolute_difference_as_percent_of_the_mean_size": 0.2, "mean_absolute_difference_in_changes_between_members_as_percent_of_their_mean_size": 3.2}}}, {"quantity": "N 1s binding energy from the clean face's vacuum level, in eV", "methods_and_checks": ["Plane-wave PAW DFT in VASP 6.6.1, as the difference of total energies with and without a core hole, corrected on a surface for the hole's periodic images. Each functional takes the same structure, which r²SCAN+rVV10 in our DFT code relaxed, mostly from a learned potential's proposal. Each element's binding energies are tied to one measured line, so the functionals' agreement on their size shows little, and it's their changes between members that test them. The runs have a frozen core, and on our test molecules r²SCAN's 2p shifts of Al, Si, P and S were on average 6 to 7% larger than all-electron PySCF's, by up to 0.6 eV, and some metals' were off by as large a share or more. A small shift whose initial- and final-state parts nearly cancel can be off by a larger one. A member with unlike atoms of an element gives the sort that its note names. Unless the quantity names an element, that atom can be of another element from one member to the next, as the one that binds comes first. Outside metals each face has its own zero, its vacuum level, so a change of binding energy between faces includes that of their potentials, and spectra wouldn't show it as it stands. Members can differ in their site and coverage, and their own records have the known errors."], "members": [{"member": "amorphous InGaZnO₄ with 6.9 OH per nm²", "note": "1s of N in C7H12NOZr, bonded to 2 C and Zr, and to Ga of the surface; its sort is unchecked against measurements", "r²SCAN": 403.35, "HSE06": 403.47, "PBEsol": 403.48}, {"member": "amorphous Ta₂O₅ with 4.7 OH per nm²", "note": "1s of N in C7H12NOZr, bonded to 2 C and Zr; its own record has a doubt; its sort is unchecked against measurements", "r²SCAN": 402.62, "HSE06": 402.64, "PBEsol": 402.78}, {"member": "hydroxylated hexagonal La₂O₃(0001), with 10.0 OH per nm²", "note": "1s of N in C7H12NOZr, bonded to 2 C and Zr; its own record has a doubt; its sort is unchecked against measurements. Its energy was slow to settle, as La₂O₃'s is without a hole too.", "r²SCAN": 400.91, "HSE06": 400.93, "PBEsol": 401.07}, {"member": "hydroxylated monoclinic HfO₂(-111), with 2.3 terminal OH and 2.3 bridging OH per nm²", "note": "1s of N in C7H12NOZr, bonded to 2 C and Zr, and to Hf of the surface; its sort is unchecked against measurements", "r²SCAN": 403.08, "HSE06": 403.17, "PBEsol": 403.23}, {"member": "hydroxylated monoclinic ZrO₂(-111), with 4.5 bridging OH per nm²", "note": "1s of N in C7H12NOZr, bonded to 2 C and Zr, and to Zr of the surface; its sort is unchecked against measurements", "r²SCAN": 402.65, "HSE06": 402.74, "PBEsol": 402.84}, {"member": "α-cristobalite SiO₂(101) with 4.9 single silanols per nm²", "note": "1s of N in C7H12NOZr, bonded to 2 C and Zr; its sort is unchecked against measurements", "r²SCAN": 403.44, "HSE06": 403.47, "PBEsol": 403.62}], "agreement": {"margin": 0.1, "all methods": {"on_each_member's_sign": {"agree": 6, "disagree": 0}, "on_each_pair's_order": {"agree": 13, "disagree": 0, "too_close_to_tell": 2}}, "HSE06 against r²SCAN": {"on_each_member's_sign": {"agree": 6, "disagree": 0}, "on_each_pair's_order": {"agree": 13, "disagree": 0, "too_close_to_tell": 2}, "mean_difference": 0.0617, "mean_absolute_difference_as_percent_of_the_mean_size": 0.0, "mean_absolute_difference_in_changes_between_members_as_percent_of_their_mean_size": 5.0}, "PBEsol against r²SCAN": {"on_each_member's_sign": {"agree": 6, "disagree": 0}, "on_each_pair's_order": {"agree": 13, "disagree": 0, "too_close_to_tell": 2}, "mean_difference": 0.162, "mean_absolute_difference_as_percent_of_the_mean_size": 0.0, "mean_absolute_difference_in_changes_between_members_as_percent_of_their_mean_size": 2.6}}}, {"quantity": "O 1s binding energy from the clean face's vacuum level, in eV", "methods_and_checks": ["Plane-wave PAW DFT in VASP 6.6.1, as the difference of total energies with and without a core hole, corrected on a surface for the hole's periodic images. Each functional takes the same structure, which r²SCAN+rVV10 in our DFT code relaxed, mostly from a learned potential's proposal. Each element's binding energies are tied to one measured line, so the functionals' agreement on their size shows little, and it's their changes between members that test them. The runs have a frozen core, and on our test molecules r²SCAN's 2p shifts of Al, Si, P and S were on average 6 to 7% larger than all-electron PySCF's, by up to 0.6 eV, and some metals' were off by as large a share or more. A small shift whose initial- and final-state parts nearly cancel can be off by a larger one. A member with unlike atoms of an element gives the sort that its note names. Unless the quantity names an element, that atom can be of another element from one member to the next, as the one that binds comes first. Outside metals each face has its own zero, its vacuum level, so a change of binding energy between faces includes that of their potentials, and spectra wouldn't show it as it stands. Members can differ in their site and coverage, and their own records have the known errors."], "members": [{"member": "amorphous InGaZnO₄ with 6.9 OH per nm²", "note": "1s of O in C7H12NOZr, bonded to H and Zr; its sort is unchecked against measurements", "r²SCAN": 535.7, "HSE06": 535.69, "PBEsol": 535.71}, {"member": "amorphous Ta₂O₅ with 4.7 OH per nm²", "note": "1s of O in C7H12NOZr, bonded to H and Zr; its own record has a doubt; its sort is unchecked against measurements", "r²SCAN": 536.5, "HSE06": 536.47, "PBEsol": 536.53}, {"member": "hydroxylated hexagonal La₂O₃(0001), with 10.0 OH per nm²", "note": "1s of O in C7H12NOZr, bonded to H and Zr; its own record has a doubt; its sort is unchecked against measurements. Its energy was slow to settle, as La₂O₃'s is without a hole too.", "r²SCAN": 534.57, "HSE06": 534.5, "PBEsol": 534.62}, {"member": "hydroxylated monoclinic HfO₂(-111), with 2.3 terminal OH and 2.3 bridging OH per nm²", "note": "1s of O in C7H12NOZr, bonded to H and Zr, and to Hf of the surface; its sort is unchecked against measurements", "r²SCAN": 537.18, "HSE06": 537.19, "PBEsol": 537.18}, {"member": "hydroxylated monoclinic ZrO₂(-111), with 4.5 bridging OH per nm²", "note": "1s of O in C7H12NOZr, bonded to H and Zr, and to Zr of the surface; its sort is unchecked against measurements", "r²SCAN": 536.66, "HSE06": 536.67, "PBEsol": 536.68}, {"member": "α-cristobalite SiO₂(101) with 4.9 single silanols per nm²", "note": "1s of O in C7H12NOZr, bonded to H and Zr; its sort is unchecked against measurements", "r²SCAN": 537.12, "HSE06": 537.08, "PBEsol": 537.16}], "agreement": {"margin": 0.1, "all methods": {"on_each_member's_sign": {"agree": 6, "disagree": 0}, "on_each_pair's_order": {"agree": 14, "disagree": 0, "too_close_to_tell": 1}}, "HSE06 against r²SCAN": {"on_each_member's_sign": {"agree": 6, "disagree": 0}, "on_each_pair's_order": {"agree": 14, "disagree": 0, "too_close_to_tell": 1}, "mean_difference": -0.0217, "mean_absolute_difference_as_percent_of_the_mean_size": 0.0, "mean_absolute_difference_in_changes_between_members_as_percent_of_their_mean_size": 3.3}, "PBEsol against r²SCAN": {"on_each_member's_sign": {"agree": 6, "disagree": 0}, "on_each_pair's_order": {"agree": 14, "disagree": 0, "too_close_to_tell": 1}, "mean_difference": 0.025, "mean_absolute_difference_as_percent_of_the_mean_size": 0.0, "mean_absolute_difference_in_changes_between_members_as_percent_of_their_mean_size": 2.0}}}, {"quantity": "C 1s binding energy from the clean face's vacuum level, in eV", "methods_and_checks": ["Plane-wave PAW DFT in VASP 6.6.1, as the difference of total energies with and without a core hole, corrected on a surface for the hole's periodic images. Each functional takes the same structure, which r²SCAN+rVV10 in our DFT code relaxed, mostly from a learned potential's proposal. Each element's binding energies are tied to one measured line, so the functionals' agreement on their size shows little, and it's their changes between members that test them. The runs have a frozen core, and on our test molecules r²SCAN's 2p shifts of Al, Si, P and S were on average 6 to 7% larger than all-electron PySCF's, by up to 0.6 eV, and some metals' were off by as large a share or more. A small shift whose initial- and final-state parts nearly cancel can be off by a larger one. A member with unlike atoms of an element gives the sort that its note names. Unless the quantity names an element, that atom can be of another element from one member to the next, as the one that binds comes first. Outside metals each face has its own zero, its vacuum level, so a change of binding energy between faces includes that of their potentials, and spectra wouldn't show it as it stands. Members can differ in their site and coverage, and their own records have the known errors."], "members": [{"member": "amorphous InGaZnO₄ with 6.9 OH per nm²", "note": "1s of C in C7H12NOZr, bonded to 3 H and N; its sort is unchecked against measurements", "r²SCAN": 290.29, "HSE06": 290.36, "PBEsol": 290.21}, {"member": "amorphous Ta₂O₅ with 4.7 OH per nm²", "note": "1s of C in C7H12NOZr, bonded to 3 H and N; its own record has a doubt; its sort is unchecked against measurements", "r²SCAN": 290.47, "HSE06": 290.5, "PBEsol": 290.42}, {"member": "hydroxylated hexagonal La₂O₃(0001), with 10.0 OH per nm²", "note": "1s of C in C7H12NOZr, bonded to 3 H and N; its own record has a doubt; its sort is unchecked against measurements. Its energy was slow to settle, as La₂O₃'s is without a hole too.", "r²SCAN": 289.18, "HSE06": 289.18, "PBEsol": 289.11}, {"member": "hydroxylated monoclinic HfO₂(-111), with 2.3 terminal OH and 2.3 bridging OH per nm²", "note": "1s of C in C7H12NOZr, bonded to 3 H and N; its sort is unchecked against measurements", "r²SCAN": 290.36, "HSE06": 290.41, "PBEsol": 290.29}, {"member": "hydroxylated monoclinic ZrO₂(-111), with 4.5 bridging OH per nm²", "note": "1s of C in C7H12NOZr, bonded to 3 H and N; its sort is unchecked against measurements", "r²SCAN": 290.02, "HSE06": 290.06, "PBEsol": 289.97}, {"member": "α-cristobalite SiO₂(101) with 4.9 single silanols per nm²", "note": "1s of C in C7H12NOZr, bonded to H, 2 C and Zr; its sort is unchecked against measurements", "r²SCAN": 290.21, "HSE06": 290.33, "PBEsol": 290.25}], "agreement": {"margin": 0.1, "all methods": {"on_each_member's_sign": {"agree": 6, "disagree": 0}, "on_each_pair's_order": {"agree": 11, "disagree": 0, "too_close_to_tell": 4}}, "HSE06 against r²SCAN": {"on_each_member's_sign": {"agree": 6, "disagree": 0}, "on_each_pair's_order": {"agree": 11, "disagree": 0, "too_close_to_tell": 4}, "mean_difference": 0.0517, "mean_absolute_difference_as_percent_of_the_mean_size": 0.0, "mean_absolute_difference_in_changes_between_members_as_percent_of_their_mean_size": 9.7}, "PBEsol against r²SCAN": {"on_each_member's_sign": {"agree": 6, "disagree": 0}, "on_each_pair's_order": {"agree": 12, "disagree": 0, "too_close_to_tell": 3}, "mean_difference": -0.0467, "mean_absolute_difference_as_percent_of_the_mean_size": 0.0, "mean_absolute_difference_in_changes_between_members_as_percent_of_their_mean_size": 9.0}}}, {"quantity": "shift from the substrate's own line, of a surface atom that the species has changed, in eV", "methods_and_checks": ["Plane-wave PAW DFT in VASP 6.6.1, as the difference of total energies with and without a core hole, corrected on a surface for the hole's periodic images. Each functional takes the same structure, which r²SCAN+rVV10 in our DFT code relaxed, mostly from a learned potential's proposal. Each element's binding energies are tied to one measured line, so the functionals' agreement on their size shows little, and it's their changes between members that test them. The runs have a frozen core, and on our test molecules r²SCAN's 2p shifts of Al, Si, P and S were on average 6 to 7% larger than all-electron PySCF's, by up to 0.6 eV, and some metals' were off by as large a share or more. A small shift whose initial- and final-state parts nearly cancel can be off by a larger one. A member with unlike atoms of an element gives the sort that its note names. Unless the quantity names an element, that atom can be of another element from one member to the next, as the one that binds comes first. Outside metals each face has its own zero, its vacuum level, so a change of binding energy between faces includes that of their potentials, and spectra wouldn't show it as it stands. Members can differ in their site and coverage, and their own records have the known errors."], "members": [{"member": "amorphous InGaZnO₄ with 6.9 OH per nm²", "note": "1s of surface O bonded to Ga and In, and to Zr of the species; its sort is unchecked against measurements", "r²SCAN": 0.23, "HSE06": 0.25, "PBEsol": 0.24}, {"member": "amorphous Ta₂O₅ with 4.7 OH per nm²", "note": "1s of surface O bonded to Ta, and to Zr of the species; its own record has a doubt; its sort is unchecked against measurements", "r²SCAN": -0.59, "HSE06": -0.68, "PBEsol": -0.58}, {"member": "hydroxylated hexagonal La₂O₃(0001), with 10.0 OH per nm²", "note": "1s of surface O bonded to 3 La, and to Zr of the species; its own record has a doubt; its sort is unchecked against measurements. Its energy was slow to settle, as La₂O₃'s is without a hole too.", "r²SCAN": 0.21, "HSE06": 0.21, "PBEsol": 0.18}, {"member": "hydroxylated monoclinic HfO₂(-111), with 2.3 terminal OH and 2.3 bridging OH per nm²", "note": "4f7/2 of surface Hf bonded to 6 O, and to O of the species; its sort is unchecked against measurements", "r²SCAN": 0.16, "HSE06": 0.17, "PBEsol": 0.15}, {"member": "hydroxylated monoclinic ZrO₂(-111), with 4.5 bridging OH per nm²", "note": "3d5/2 of surface Zr bonded to 6 O, and to O of the species; its sort is unchecked against measurements", "r²SCAN": 0.28, "HSE06": 0.31, "PBEsol": 0.26}, {"member": "α-cristobalite SiO₂(101) with 4.9 single silanols per nm²", "note": "1s of surface O bonded to Si, and to Zr of the species; its sort is unchecked against measurements", "r²SCAN": -1.5, "HSE06": -1.5, "PBEsol": -1.43}], "agreement": {"margin": 0.1, "all methods": {"on_each_member's_sign": {"agree": 6, "disagree": 0}, "on_each_pair's_order": {"agree": 10, "disagree": 0, "too_close_to_tell": 5}}, "HSE06 against r²SCAN": {"on_each_member's_sign": {"agree": 6, "disagree": 0}, "on_each_pair's_order": {"agree": 10, "disagree": 0, "too_close_to_tell": 5}, "mean_difference": -0.005, "mean_absolute_difference_as_percent_of_the_mean_size": 5.1, "mean_absolute_difference_in_changes_between_members_as_percent_of_their_mean_size": 5.9}, "PBEsol against r²SCAN": {"on_each_member's_sign": {"agree": 6, "disagree": 0}, "on_each_pair's_order": {"agree": 10, "disagree": 0, "too_close_to_tell": 5}, "mean_difference": 0.005, "mean_absolute_difference_as_percent_of_the_mean_size": 5.1, "mean_absolute_difference_in_changes_between_members_as_percent_of_their_mean_size": 5.3}}}]}